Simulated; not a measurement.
{"formula": "Sc3Au4In", "space_group": "P4/mmm", "property": "Mössbauer parameters", "of": {"nucleus": "197Au"}, "method": {"name": "r²SCAN", "program": "dft", "known_error": "Those of linear gold(I) were 11 to 38% too small, and those of square-planar gold(III) up to 1.9 mm/s off, most of all where the measured one is near zero."}, "notes": ["Spin–orbit coupling is left out, which can move the gradients at and beside Au and In. In our tests it moved some heavy elements' by next to nothing, and Bi's in Bi₂Se₃ by over half.", "Where the asymmetry is near 1, the signs and Vzz's axis say little.", "The line was fitted to shifts from −1.47 to +2.45 mm/s, so one outside that range may be further off."], "structure": {"cell": {"a": 4.705, "c": 6.986}, "sites": [["Sc", "1a", 0, 0, 0], ["Sc", "1b", 0, 0, 0.5], ["Sc", "1c", 0.5, 0.5, 0], ["Au", "4i", 0, 0.5, 0.2403], ["In", "1d", 0.5, 0.5, 0.5]], "relaxed_in": "r²SCAN", "starting_structure": "a calculated one from the Alexandria database"}, "values": {"sites": {"Au": {"isomer_shift_mm_per_s": null, "quadrupole_splitting_mm_per_s": -0.15, "Vzz_1e21_V_per_m2": -1.26, "asymmetry": 0.85, "Vzz_axis": "at right angles to c"}}}, "ground_state": {"method": "r²SCAN", "program": "dft", "energy_above_hull_meV_per_atom": 77, "magnetic_order": "none"}, "notes_on_the_results": {"notes": ["The parameters are for atoms at rest. Velocities are for the γ ray of 77.3 keV. The splitting has the sign of eQVzz, for the ground level's tabulated quadrupole moment Q of +547 mb (Stone, IAEA, INDC(NDS)-0833, 2021).", "At Au the isomer shift comes out as +5.30 mm/s.", "At Au, a coarser mesh of k-points changes the quadrupole splitting by 0.03 mm/s.", "By Löwdin's projections in the DFT code, Au's d orbitals hold 9.61 electrons, and dxy + dx²−y² − (dxz + dyz)/2 − dz² is 0.00, with z along the axis of Vzz. These counts move charge from anions to cations, so they compare only between sites with like neighbours, and to about 0.03 electron. A positive imbalance makes Vzz more positive, but uneven p orbitals, which aren't counted, often outweigh it.", "The isomer shift is against a source in Pt, from the density at the nucleus by a straight line that is fitted to the measured shifts of 12 sites. It misses those by nearly a fifth of their range, so the shift isn't given as a value."]}, "run_times": {"this_property": ["r²SCAN single point with electric field gradients (8 atoms, 2,592 k-points): 2.3 min on 4 vCPUs (Intel Xeon).", "r²SCAN single point with electric field gradients on a coarser k-mesh as a check (8 atoms, 1,210 k-points): 49 s on 4 vCPUs (Intel Xeon).", "r²SCAN single point (8 atoms, 576 k-points): 23 s on 4 vCPUs (AMD EPYC).", "Together these used 14 vCPU-minutes."]}}